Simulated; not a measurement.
{"formula": "Ca3Ag2Zn9", "space_group": "Immm", "property": "electric field gradients and quadrupole couplings", "method": {"name": "r²SCAN", "program": "dft", "known_error": "In our tests on 74 crystals, 83 quadrupole couplings of various elements lay typically 10% from the measured ones, and within 25% four times in five, though small ones can be far off."}, "notes": ["The gradients are for atoms at rest. Vzz is the tensor's principal value of largest size. A coupling is the size of eQVzz/h, for the isotope's tabulated quadrupole moment Q (Stone, IAEA, INDC(NDS)-0833, 2021). A site's number counts its element's sites in the structure's order."], "caution": "Some of these results are doubtful; see the notes after them.", "values": {"sites": {"Ca1": {"Vzz_1e21_V_per_m2": 1.22, "asymmetry": 0.93, "isotope": "43Ca", "quadrupole_coupling_size_MHz": 1.21, "highest_NQR_line_MHz": 0.234}, "Ca2": {"Vzz_1e21_V_per_m2": -0.64, "asymmetry": 0.58, "isotope": "43Ca", "quadrupole_coupling_size_MHz": 0.636, "highest_NQR_line_MHz": 0.131}, "Ag": {"Vzz_1e21_V_per_m2": 7.64, "asymmetry": 0.41}, "Zn1": {"Vzz_1e21_V_per_m2": -1.69, "asymmetry": 0.29, "Vzz_axis": "along c", "isotope": "67Zn", "quadrupole_coupling_size_MHz": 4.98, "highest_NQR_line_MHz": 1.47}, "Zn2": {"Vzz_1e21_V_per_m2": 4.57, "asymmetry": 0.54, "Vzz_axis": "at 73° to its shortest bond (to Zn)", "isotope": "67Zn", "quadrupole_coupling_size_MHz": 13.5, "highest_NQR_line_MHz": 3.84}, "Zn3": {"Vzz_1e21_V_per_m2": -3.14, "asymmetry": 0.86, "Vzz_axis": "at 33° to its shortest bond (to Zn)", "isotope": "67Zn", "quadrupole_coupling_size_MHz": 9.26, "highest_NQR_line_MHz": 2.51}}}, "structure": {"cell": {"a": 4.415, "b": 8.825, "c": 13.317}, "sites": [["Ca", "2a", 0, 0, 0], ["Ca", "4i", 0, 0, 0.2969], ["Ag", "4h", 0, 0.1937, 0.5], ["Zn", "2d", 0.5, 0, 0.5], ["Zn", "8l", 0, 0.2855, 0.1321], ["Zn", "8l", 0, 0.3544, 0.3305]], "relaxed_in": "r²SCAN", "starting_structure": "a calculated one from the Alexandria database"}, "ground_state": {"method": "r²SCAN", "program": "dft", "energy_above_hull_meV_per_atom": 9, "magnetic_order": "none"}, "notes_on_the_results": {"notes": ["At Zn1, a coarser mesh of k-points changes the gradient by 9%.", "At Ca1, Ca2 and Ag, a coarser mesh of k-points may change the gradient by up to a quarter, or by 0.04 × 10²¹ V/m² where it is small.", "Where the asymmetry is near 1, Vzz's sign and axis say little."]}, "run_times": {"this_property": ["r²SCAN single point with electric field gradients, 2 runs (14 atoms): 15 s (400 k-points) and 24 s (768 k-points) on 16 vCPUs (AMD EPYC)."]}}